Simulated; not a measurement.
{"material": "amorphous Hf₃₈Al₂₉Y₂₆Zr₇ oxide", "family": "amorphous high-κ oxides", "design": {"base": "Hf", "second": "Y", "second_percent": 26, "third": "Zr", "third_percent": 7, "fourth": "Al", "fourth_percent": 29, "nitrogen": 0}, "nominal_atomic_percent": {"Al": 10.64, "Hf": 13.94, "O": 63.3, "Y": 9.54, "Zr": 2.57}, "method": "One cell of this glass, which learned potentials quenched from the melt and DFT then relaxed. One cell's values scatter about the glass's. Springs kept the hot anions from pairing. So fast a quench leaves more disorder than a real glass has, and the composition may really crystallise or unmix. VASP then calculated the cells in r²SCAN+rVV10 at one k-point, without spin. A cell counts as relaxed if no force is over 0.15 eV/Å. A learned potential proposes how the ions follow a strain or a field, and directions in which it slides are pinned. That can leave one cell's modulus a fifth too high. The moduli are Voigt's averages, an upper bound. Neighbours are counted within 1.32 times the cation's usual distance to its three nearest anions, and their means are over the cations. The mean bond length averages each kind of bond's median. The formation energy is from the elements' crystals and molecules, whose runs had their own cutoff and k-meshes, with no correction. The electrons' responses are plain r²SCAN's. The spectrum is of independent electrons on a finer mesh, with the empty bands raised by HSE06's shift. Tauc's line is fitted where α is 30,000 to 200,000 per cm, and no gap is given where it ends well below the cells' lowest transitions. The index is at 633 nm, from ε∞ in a finite field, with that spectrum's dispersion.", "check_against_measurements": {"summary": "Against measurements on dense films and bulk glasses of oxides and oxynitrides, this method's mean error, and its root-mean-square error in a change, were: density 1% low and 5% (45 cases); Young's modulus 18% low and 21% (29 cases); index 1% high and 3% (34 cases); dielectric constant κ 3% low and 37% (76 cases); Tauc gap 13% low and 23% (31 cases, and 1 with no value). Over amorphous materials of all sorts, they were 1% high and 2% for 50 bond lengths, and 1% high and 13% for 53 coordination numbers. No formation energy or thermal conductivity was compared.", "properties": {"density": {"bar": "met", "least_change_taken_as_resolved": "12%"}, "Young's modulus": {"bar": "missed, with an error in a change of 21% (23% among films), against a bar of 11% and 64% for predicting no change", "least_change_taken_as_resolved": "26%"}, "refractive index": {"bar": "missed, with an error in a change of 4.1% among films, against a bar of 3.5% and 19% for predicting no change", "least_change_taken_as_resolved": "7%"}, "dielectric constant κ": {"bar": "missed, with an error in a change of 37% (45% among films), against a bar of 15% and 90% for predicting no change", "least_change_taken_as_resolved": "57%"}, "Tauc gap": {"bar": "missed, with an error in a change of 23%, against a bar of 9% and 39% for predicting no change", "least_change_taken_as_resolved": "26%"}, "mean bond length": {"bar": "missed, with an error in a change of 2.7% among films, against a bar of 2% and 22% for predicting no change", "least_change_taken_as_resolved": "4%"}, "mean coordination number": {"bar": "missed, with an error in a change of 13% (15% among films), against a bar of 10% and 69% for predicting no change", "least_change_taken_as_resolved": "17%"}}}, "atoms_in_the_cell": {"Al": 11, "Hf": 14, "O": 64, "Y": 9, "Zr": 3}, "density_g_per_cm3": 6.309, "youngs_modulus_gpa": 137.727, "mean_coordination": 5.865, "mean_bond_length_angstrom": 2.096, "formation_energy_ev_per_atom": -3.615, "static_dielectric_constant": 14.039, "refractive_index": 1.937, "tauc_gap_ev": 5.743, "bulk_modulus_gpa": 124.98, "shear_modulus_gpa": 52.314, "electronic_dielectric_constant": 3.657, "hse06_gap_between_levels_at_gamma_ev": 5.595, "failures": [], "structure_from_the_learned_potential": {"cubic_cell_side_angstrom": 10.893, "positions_angstrom": {"Al": [[2.033, 4.312, 8.529], [4.609, 3.87, 7.907], [4.408, 6.8, 7.411], [9.199, 2.257, 10.418], [2.123, 8.62, 8.906], [4.543, 6.241, 2.316], [4.62, 0.389, 0.673], [2.439, 8.518, 5.906], [3.454, 1.442, 5.883], [2.95, 6.186, 10.446], [3.142, 1.077, 8.522]], "Hf": [[0.154, 5.083, 10.461], [9.046, 1.233, 4.921], [7.186, 2.666, 2.154], [0.538, 10.746, 6.853], [0.547, 6.547, 7.298], [4.08, 2.56, 3.335], [2.435, 5.128, 5.001], [7.991, 6.614, 7.587], [0.154, 10.001, 3.508], [0.308, 6.305, 2.349], [0.281, 10.696, 10.36], [9.623, 3.394, 7.408], [7.309, 4.254, 9.716], [8.438, 9.901, 7.386]], "O": [[6.494, 4.069, 0.726], [8.675, 3.118, 5.541], [0.883, 8.195, 2.803], [6.799, 10.382, 8.475], [2.004, 10.54, 9.008], [1.635, 6.982, 5.506], [8.433, 8.19, 6.294], [7.741, 8.134, 0.662], [9.973, 5.4, 6.529], [9.222, 9.44, 3.127], [7.653, 0.505, 6.217], [0.255, 4.324, 1.409], [10.416, 1.711, 6.664], [5.917, 3.307, 3.711], [4.007, 5.424, 8.525], [8.443, 4.083, 2.65], [1.568, 6.269, 9.045], [3.366, 7.985, 10.145], [9.286, 6.62, 3.167], [3.859, 1.194, 10.198], [8.202, 8.373, 8.81], [0.718, 5.029, 3.908], [0.898, 8.618, 7.424], [3.141, 2.944, 8.336], [3.906, 7.862, 2.474], [9.148, 4.055, 10.575], [6.048, 7.235, 7.767], [4.29, 5.668, 0.659], [7.457, 5.939, 5.433], [3.257, 8.122, 7.537], [4.251, 5.953, 5.843], [5.553, 3.611, 6.481], [2.1, 1.048, 6.898], [0.855, 10.654, 1.491], [8.471, 2.302, 8.801], [3.597, 10.434, 1.819], [3.077, 3.044, 5.086], [9.414, 10.033, 0.045], [5.919, 10.196, 0.332], [7.861, 1.141, 3.294], [9.928, 6.486, 0.652], [2.265, 4.388, 10.334], [5.654, 3.198, 9.169], [1.491, 9.861, 5.135], [7.904, 4.59, 7.817], [10.097, 10.523, 8.429], [2.779, 2.725, 1.876], [1.763, 4.845, 6.858], [0.243, 3.902, 8.715], [3.886, 4.966, 3.452], [8.087, 1.585, 0.664], [0.721, 8.673, 10.235], [9.906, 10.315, 5.562], [10.85, 1.782, 10.704], [9.918, 6.589, 8.806], [5.233, 1.807, 1.64], [6.452, 9.421, 3.314], [7.259, 6.174, 9.909], [10.741, 1.188, 3.633], [3.988, 8.799, 5.142], [1.654, 6.507, 0.825], [4.08, 0.785, 4.34], [4.471, 0.98, 7.28], [6.211, 6.279, 3.02]], "Y": [[9.347, 4.871, 4.482], [2.314, 8.722, 1.174], [7.793, 10.31, 1.599], [7.784, 5.922, 1.418], [6.21, 8.569, 9.794], [4.182, 3.38, 0.11], [7.839, 7.981, 4.176], [0.704, 2.241, 1.889], [6.485, 1.484, 7.741]], "Zr": [[4.526, 9.615, 3.506], [5.786, 4.955, 4.915], [9.469, 8.066, 10.345]]}}, "structure_relaxed_by_dft": {"cubic_cell_side_angstrom": 10.88, "positions_angstrom": {"Al": [[2.046, 4.319, 8.516], [4.603, 3.85, 7.895], [4.401, 6.789, 7.397], [9.2, 2.254, 10.4], [2.106, 8.594, 8.901], [4.534, 6.236, 2.321], [4.605, 0.391, 0.677], [2.436, 8.51, 5.903], [3.45, 1.444, 5.88], [2.948, 6.189, 10.436], [3.136, 1.073, 8.519]], "Hf": [[0.16, 5.079, 10.445], [9.028, 1.225, 4.913], [7.176, 2.661, 2.151], [0.539, 10.74, 6.848], [0.552, 6.536, 7.283], [4.075, 2.563, 3.325], [2.436, 5.119, 4.99], [7.993, 6.596, 7.584], [0.15, 9.989, 3.507], [0.304, 6.298, 2.345], [0.276, 10.68, 10.342], [9.613, 3.396, 7.392], [7.306, 4.247, 9.708], [8.432, 9.876, 7.371]], "O": [[6.479, 4.066, 0.725], [8.664, 3.111, 5.534], [0.876, 8.186, 2.809], [6.788, 10.361, 8.462], [2.001, 10.52, 9.002], [1.637, 6.976, 5.493], [8.442, 8.167, 6.281], [7.723, 8.119, 0.672], [9.958, 5.39, 6.52], [9.204, 9.432, 3.132], [7.641, 0.487, 6.2], [0.259, 4.319, 1.409], [10.406, 1.704, 6.653], [5.913, 3.304, 3.7], [3.991, 5.407, 8.502], [8.442, 4.075, 2.641], [1.578, 6.292, 9.033], [3.369, 7.984, 10.137], [9.269, 6.616, 3.153], [3.844, 1.194, 10.193], [8.187, 8.365, 8.789], [0.711, 5.028, 3.911], [0.894, 8.614, 7.407], [3.134, 2.938, 8.335], [3.884, 7.85, 2.498], [9.146, 4.05, 10.558], [6.041, 7.214, 7.755], [4.288, 5.673, 0.659], [7.45, 5.929, 5.429], [3.244, 8.102, 7.532], [4.243, 5.948, 5.827], [5.542, 3.603, 6.465], [2.1, 1.053, 6.9], [0.842, 10.638, 1.492], [8.466, 2.3, 8.787], [3.582, 10.426, 1.822], [3.066, 3.04, 5.081], [9.401, 10.02, 0.052], [5.903, 10.184, 0.335], [7.839, 1.133, 3.292], [9.922, 6.482, 0.648], [2.26, 4.398, 10.321], [5.652, 3.19, 9.153], [1.502, 9.862, 5.126], [7.892, 4.574, 7.804], [10.083, 10.504, 8.426], [2.777, 2.723, 1.862], [1.765, 4.841, 6.846], [0.252, 3.916, 8.691], [3.879, 4.949, 3.44], [8.098, 1.588, 0.669], [0.713, 8.657, 10.219], [9.897, 10.295, 5.561], [10.851, 1.782, 10.671], [9.912, 6.579, 8.79], [5.227, 1.804, 1.64], [6.438, 9.412, 3.31], [7.282, 6.175, 9.883], [10.718, 1.189, 3.633], [3.996, 8.785, 5.157], [1.654, 6.503, 0.827], [4.071, 0.791, 4.339], [4.469, 0.98, 7.274], [6.203, 6.27, 3.018]], "Y": [[9.33, 4.868, 4.472], [2.306, 8.713, 1.182], [7.776, 10.295, 1.598], [7.773, 5.914, 1.414], [6.185, 8.564, 9.777], [4.181, 3.385, 0.114], [7.816, 7.97, 4.169], [0.703, 2.233, 1.883], [6.487, 1.475, 7.728]], "Zr": [[4.514, 9.614, 3.516], [5.785, 4.947, 4.912], [9.442, 8.058, 10.33]]}}, "run_times": ["melt and quench on the learned potential PET-MAD-S 1.6 (with VASP's single points, to correct its pressure), 6 runs (98 to 101 atoms): 3,871 to 8,165 s each on 4 vCPUs (AMD EPYC, Intel Xeon).", "r²SCAN+rVV10 relaxation in VASP, 6 runs (98 to 101 atoms): 245 to 1,233 s each on 16 vCPUs (AMD EPYC, Intel Xeon).", "r²SCAN response to a field in VASP, 4 runs (98 to 101 atoms): 1,308 to 1,994 s each on 16 vCPUs (AMD EPYC, Intel Xeon).", "r²SCAN+rVV10 force constants in VASP, 4 runs (98 to 101 atoms): 486 to 1,108 s each on 16 vCPUs (AMD EPYC, Intel Xeon).", "r²SCAN+rVV10 elastic constants in VASP, 6 runs (98 to 101 atoms): 855 to 1,804 s each on 16 vCPUs (AMD EPYC, Intel Xeon).", "HSE06 levels in VASP, 4 runs (98 to 101 atoms): 182 to 330 s each on 16 vCPUs (AMD EPYC, Intel Xeon).", "r²SCAN optical spectrum in VASP, 4 runs (98 to 101 atoms): 475 to 1,458 s each on 16 vCPUs (AMD EPYC, Intel Xeon)."]}